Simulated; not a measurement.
{"material": "amorphous B₅₁Zr₂₅Y₂₄ oxide", "family": "silicate glasses and oxynitrides", "design": {"base": "B", "second": "Zr", "second_percent": 25, "third": "Y", "third_percent": 24, "fourth": null, "fourth_percent": 0, "nitrogen": 0}, "nominal_atomic_percent": {"B": 19.43, "O": 61.9, "Y": 9.14, "Zr": 9.52}, "method": "One cell of this glass, which learned potentials quenched from the melt and DFT then relaxed. One cell's values scatter about the glass's. Springs kept the hot anions from pairing. So fast a quench leaves more disorder than a real glass has, and the composition may really crystallise or unmix. VASP then calculated the cells in r²SCAN+rVV10 at one k-point, without spin. A cell counts as relaxed if no force is over 0.15 eV/Å. A learned potential proposes how the ions follow a strain or a field, and directions in which it slides are pinned. That can leave one cell's modulus a fifth too high. The moduli are Voigt's averages, an upper bound. Neighbours are counted within 1.32 times the cation's usual distance to its three nearest anions, and their means are over the cations. The mean bond length averages each kind of bond's median. The formation energy is from the elements' crystals and molecules, whose runs had their own cutoff and k-meshes, with no correction. The electrons' responses are plain r²SCAN's. The spectrum is of independent electrons on a finer mesh, with the empty bands raised by HSE06's shift. Tauc's line is fitted where α is 30,000 to 200,000 per cm, and no gap is given where it ends well below the cells' lowest transitions. The index is at 633 nm, from ε∞ in a finite field, with that spectrum's dispersion.", "check_against_measurements": {"summary": "Against measurements on dense films and bulk glasses of oxides and oxynitrides, this method's mean error, and its root-mean-square error in a change, were: density 1% low and 5% (45 cases); Young's modulus 18% low and 21% (29 cases); index 1% high and 3% (34 cases); dielectric constant κ 3% low and 37% (76 cases); Tauc gap 13% low and 23% (31 cases, and 1 with no value). Over amorphous materials of all sorts, they were 1% high and 2% for 50 bond lengths, and 1% high and 13% for 53 coordination numbers. No formation energy or thermal conductivity was compared.", "properties": {"density": {"bar": "met", "least_change_taken_as_resolved": "12%"}, "Young's modulus": {"bar": "missed, with an error in a change of 21% (23% among films), against a bar of 11% and 64% for predicting no change", "least_change_taken_as_resolved": "26%"}, "refractive index": {"bar": "missed, with an error in a change of 4.1% among films, against a bar of 3.5% and 19% for predicting no change", "least_change_taken_as_resolved": "7%"}, "dielectric constant κ": {"bar": "missed, with an error in a change of 37% (45% among films), against a bar of 15% and 90% for predicting no change", "least_change_taken_as_resolved": "57%"}, "Tauc gap": {"bar": "missed, with an error in a change of 23%, against a bar of 9% and 39% for predicting no change", "least_change_taken_as_resolved": "26%"}, "mean bond length": {"bar": "missed, with an error in a change of 2.7% among films, against a bar of 2% and 22% for predicting no change", "least_change_taken_as_resolved": "4%"}, "mean coordination number": {"bar": "missed, with an error in a change of 13% (15% among films), against a bar of 10% and 69% for predicting no change", "least_change_taken_as_resolved": "17%"}}}, "atoms_in_the_cell": {"B": 19, "O": 60, "Y": 9, "Zr": 9}, "density_g_per_cm3": 4.172, "youngs_modulus_gpa": 90.834, "mean_coordination": 4.946, "mean_bond_length_angstrom": 1.963, "formation_energy_ev_per_atom": -3.202, "static_dielectric_constant": 12.583, "refractive_index": 1.869, "tauc_gap_ev": 5.8, "bulk_modulus_gpa": 95.455, "shear_modulus_gpa": 33.858, "electronic_dielectric_constant": 3.415, "hse06_gap_between_levels_at_gamma_ev": 5.534, "failures": [], "structure_from_the_learned_potential": {"cubic_cell_side_angstrom": 10.358, "positions_angstrom": {"B": [[8.006, 4.23, 4.358], [3.953, 9.807, 4.78], [9.07, 7.878, 2.559], [6.767, 6.0, 9.93], [8.034, 2.664, 0.513], [4.093, 7.485, 3.83], [5.723, 6.694, 5.61], [2.699, 2.106, 9.398], [8.938, 5.977, 8.535], [2.905, 3.718, 3.31], [8.105, 1.105, 7.417], [1.659, 10.214, 8.195], [1.887, 3.67, 7.517], [10.278, 4.539, 3.938], [5.559, 3.635, 9.648], [7.758, 7.562, 6.308], [2.948, 7.554, 0.502], [6.275, 8.136, 8.385], [7.908, 9.679, 9.15]], "O": [[7.801, 1.361, 0.261], [3.607, 1.125, 9.523], [2.679, 0.727, 1.927], [2.69, 7.318, 3.546], [6.261, 4.809, 9.238], [0.546, 0.903, 3.723], [6.542, 9.549, 8.952], [2.857, 3.028, 8.34], [9.011, 7.301, 5.853], [8.637, 5.137, 7.535], [10.092, 0.922, 1.238], [4.411, 8.939, 3.825], [5.013, 2.924, 6.165], [8.791, 2.253, 7.585], [5.954, 5.455, 6.15], [4.649, 3.644, 0.322], [4.372, 6.896, 5.261], [8.571, 9.159, 10.203], [7.475, 7.744, 7.645], [6.95, 1.044, 6.713], [5.078, 8.341, 7.647], [6.15, 7.261, 9.583], [2.811, 9.643, 7.713], [9.182, 3.323, 0.067], [0.52, 5.574, 0.57], [0.946, 4.468, 8.022], [2.414, 7.286, 9.453], [0.922, 9.763, 9.247], [5.244, 2.334, 2.99], [7.605, 4.911, 3.282], [3.795, 4.577, 3.886], [9.306, 4.45, 4.914], [7.265, 3.463, 1.289], [5.832, 2.544, 8.883], [9.648, 6.641, 2.45], [1.624, 7.114, 6.426], [8.617, 0.03, 8.182], [1.165, 1.023, 7.618], [6.164, 9.968, 1.472], [2.613, 9.948, 4.973], [6.699, 5.968, 1.019], [4.809, 0.267, 5.466], [1.674, 2.44, 10.256], [7.306, 3.292, 5.011], [7.762, 8.192, 2.362], [8.3, 6.028, 9.779], [7.644, 0.776, 3.563], [3.585, 5.508, 7.75], [10.144, 3.91, 2.73], [2.1, 3.557, 6.184], [3.256, 6.196, 1.017], [2.382, 4.024, 2.057], [0.948, 5.34, 4.29], [5.044, 6.866, 2.92], [6.698, 7.601, 5.409], [2.436, 2.599, 3.853], [3.988, 8.493, 0.637], [10.027, 6.778, 8.34], [9.892, 8.971, 2.557], [1.704, 7.953, 1.267]], "Y": [[4.677, 1.168, 1.158], [4.958, 0.402, 7.78], [5.489, 4.59, 2.305], [7.001, 3.64, 7.271], [1.579, 1.442, 5.479], [2.404, 4.872, 9.822], [10.063, 1.444, 9.403], [0.131, 7.938, 10.11], [1.754, 9.399, 2.98]], "Zr": [[6.182, 1.615, 4.588], [4.029, 4.582, 5.977], [8.264, 10.313, 1.888], [1.146, 2.032, 2.131], [3.174, 7.524, 7.587], [8.805, 4.987, 1.344], [5.791, 7.98, 1.369], [0.05, 5.976, 6.393], [1.6, 6.062, 2.346]]}}, "structure_relaxed_by_dft": {"cubic_cell_side_angstrom": 10.351, "positions_angstrom": {"B": [[8.003, 4.219, 4.345], [3.928, 9.8, 4.774], [9.041, 7.843, 2.617], [6.758, 5.978, 9.909], [8.048, 2.639, 0.531], [4.116, 7.5, 3.827], [5.731, 6.699, 5.609], [2.701, 2.111, 9.399], [8.937, 5.954, 8.517], [2.905, 3.745, 3.297], [8.082, 1.088, 7.426], [1.647, 10.219, 8.162], [1.878, 3.668, 7.515], [10.286, 4.52, 3.923], [5.547, 3.608, 9.64], [7.778, 7.567, 6.293], [2.944, 7.597, 0.488], [6.27, 8.127, 8.363], [7.89, 9.654, 9.162]], "O": [[7.835, 1.332, 0.284], [3.592, 1.113, 9.525], [2.67, 0.749, 1.953], [2.712, 7.365, 3.516], [6.253, 4.782, 9.224], [0.541, 0.956, 3.754], [6.521, 9.536, 8.963], [2.857, 3.015, 8.323], [9.033, 7.292, 5.837], [8.628, 5.12, 7.51], [10.137, 0.838, 1.257], [4.502, 8.939, 3.884], [4.996, 2.94, 6.166], [8.753, 2.245, 7.618], [5.96, 5.464, 6.164], [4.622, 3.638, 0.309], [4.372, 6.892, 5.261], [8.552, 9.113, 10.213], [7.486, 7.753, 7.631], [6.935, 1.013, 6.698], [5.078, 8.339, 7.61], [6.129, 7.234, 9.549], [2.8, 9.655, 7.67], [9.228, 3.287, 0.124], [0.526, 5.587, 0.563], [0.938, 4.463, 8.03], [2.421, 7.32, 9.434], [0.913, 9.754, 9.211], [5.237, 2.328, 2.977], [7.603, 4.892, 3.26], [3.802, 4.597, 3.874], [9.305, 4.443, 4.898], [7.243, 3.464, 1.24], [5.837, 2.51, 8.884], [9.653, 6.624, 2.455], [1.632, 7.077, 6.414], [8.602, 0.017, 8.199], [1.153, 1.05, 7.605], [6.174, 9.944, 1.481], [2.576, 9.856, 4.926], [6.694, 5.956, 1.008], [4.683, 0.367, 5.472], [1.68, 2.456, 10.261], [7.291, 3.291, 5.007], [7.737, 8.147, 2.365], [8.294, 5.998, 9.761], [7.638, 0.782, 3.573], [3.581, 5.513, 7.753], [10.129, 3.882, 2.72], [2.096, 3.588, 6.175], [3.264, 6.236, 1.006], [2.38, 4.064, 2.042], [0.968, 5.322, 4.261], [5.056, 6.862, 2.913], [6.713, 7.6, 5.393], [2.435, 2.625, 3.835], [3.984, 8.539, 0.646], [10.031, 6.752, 8.324], [9.831, 8.957, 2.723], [1.682, 7.985, 1.251]], "Y": [[4.653, 1.112, 1.171], [4.943, 0.425, 7.782], [5.48, 4.576, 2.286], [6.99, 3.642, 7.266], [1.671, 1.422, 5.472], [2.418, 4.88, 9.829], [10.059, 1.424, 9.404], [0.134, 7.923, 10.072], [1.665, 9.431, 2.954]], "Zr": [[6.164, 1.619, 4.587], [4.018, 4.603, 5.967], [8.263, 10.275, 1.921], [1.127, 2.064, 2.132], [3.177, 7.534, 7.564], [8.802, 4.984, 1.331], [5.795, 7.964, 1.351], [0.057, 5.936, 6.379], [1.615, 6.098, 2.341]]}}, "run_times": ["melt and quench on the learned potential PET-MAD-S 1.6 (with VASP's single points, to correct its pressure), 6 runs (97 to 100 atoms): 5,645 to 7,369 s each on 4 vCPUs (AMD EPYC).", "r²SCAN+rVV10 relaxation in VASP, 6 runs (97 to 100 atoms): 272 to 1,552 s each on 16 vCPUs (AMD EPYC).", "r²SCAN response to a field in VASP, 4 runs (97 to 100 atoms): 928 to 1,736 s each on 16 vCPUs (AMD EPYC, Intel Xeon).", "r²SCAN+rVV10 force constants in VASP, 4 runs (97 to 100 atoms): 486 to 904 s each on 16 vCPUs (AMD EPYC).", "r²SCAN+rVV10 elastic constants in VASP, 5 runs (97 to 100 atoms): 769 to 1,232 s each on 16 vCPUs (AMD EPYC).", "HSE06 levels in VASP, 4 runs (97 to 100 atoms): 147 to 348 s each on 16 vCPUs (AMD EPYC, Intel Xeon).", "r²SCAN optical spectrum in VASP, 4 runs (97 to 100 atoms): 496 to 1,008 s each on 16 vCPUs (AMD EPYC).", "r²SCAN+rVV10 elastic constants in VASP, with no result: 1,916 s on 16 vCPUs (AMD EPYC)."]}